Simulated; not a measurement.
{"formula": "C4H14Cl2NO8Sm", "space_group": "P2_1", "property": "piezoelectric response", "method": {"name": "r²SCAN+rVV10, from the Berry phases and stresses of strained cells, the Born charges and the vibrations at Γ, at 0 K, with the response to a field in r²SCAN", "program": "our DFT code", "known_error": "In our tests of r²SCAN on three crystals like wurtzite, d₃₃ was 2 to 20% from the measured one, and a soft crystal's coefficients, or those whose electrons' and atoms' parts largely cancel, can be much further off; none of those tests used our PAW files with 4f in the core."}, "notes": ["The H nuclei's zero-point motion is left out, and can change the response greatly where a hydrogen bond is short or a group of atoms turns easily.", "The coefficients are the independent ones of one domain, in Voigt's notation, with x along a and y in the plane of a and b. e is for a held strain, and d for a free crystal. Both change sign in the inverted crystal.", "The remaining notes are on the crystal's structure and ground state.", "Sm is calculated as trivalent, with its 4f electrons held in the core, so their moment and levels are left out. Its PAW file is pslibrary's, regenerated with an added f projector that was set by agreement with VASP.", "Sm's empty 4f level may really lie below the conduction band, and narrow the gap.", "The gap in r²SCAN+rVV10 is usually too narrow, unless a real 4f level lies inside it."], "caution": "Some of these results are doubtful; see the notes after them.", "values": {"largest_longitudinal_e_C_per_m2": null, "largest_longitudinal_d_pC_per_N": null, "largest_shear_d_pC_per_N": null, "size_of_hydrostatic_d_pC_per_N": null, "largest_longitudinal_g_mV_m_per_N": null, "largest_thickness_coupling_k2_percent": null, "largest_shear_thickness_coupling_k2_percent": null, "largest_clamped_film_e31f_C_per_m2": null, "largest_harvesting_figure_GPa": null, "e_C_per_m2": null, "d_pC_per_N": null}, "structure": {"cell": {"a": 9.019, "b": 7.321, "c": 9.201, "beta": 91.35}, "sites": [["N", "2a", 0.156, 0.0162, 0.2838], ["H", "2a", 0.0613, 0.0211, 0.2182], ["H", "2a", 0.1228, 1.0145, 0.3903], ["H", "2a", 0.1569, 0.7349, 0.2577], ["H", "2a", 0.1667, 0.4221, 0.2597], ["H", "2a", 0.1839, 0.7203, 0.6525], ["H", "2a", 0.1706, 0.0345, 0.6852], ["H", "2a", 0.2212, 0.1289, 0.2672], ["H", "2a", 0.2194, 0.4095, 0.0978], ["H", "2a", 0.2066, 0.8813, 0.0184], ["H", "2a", 0.2443, 0.5835, 0.7702], ["H", "2a", 0.2391, 0.3486, 0.4854], ["H", "2a", 0.2331, 0.1751, 0.7984], ["H", "2a", 0.3402, 0.7175, 0.068], ["H", "2a", 0.3837, 0.2609, 0.5584], ["Sm", "2a", 0.4837, 0.8846, 0.717], ["C", "2a", 0.2376, 0.8458, 0.2499], ["C", "2a", 0.2967, 0.8516, 0.0969], ["C", "2a", 0.3575, 0.8114, 0.3666], ["C", "2a", 0.4191, 0.9905, 0.0764], ["O", "2a", 0.254, 0.4043, 0.2001], ["O", "2a", 0.2617, 0.073, 0.7361], ["O", "2a", 0.2747, 0.6768, 0.7004], ["O", "2a", 0.3426, 0.3178, 0.4703], ["O", "2a", 0.3534, 0.9016, 0.4813], ["O", "2a", 0.4483, 0.0998, 0.1791], ["O", "2a", 0.4517, 0.6895, 0.3388], ["O", "2a", 0.4849, 0.9897, 0.9577], ["Cl", "2a", 0.0088, 0.3976, 0.425], ["Cl", "2a", 0.1253, 0.3962, 0.8969]], "relaxed_in": "r²SCAN+rVV10", "starting_structure": "a measured one from the Crystallography Open Database"}, "ground_state": {"method": "r²SCAN+rVV10", "program": "our DFT code", "energy_above_hull_meV_per_atom": 59, "magnetic_order_without_4f_moments": "none"}, "notes_on_the_results": {"notes": ["The numbers that follow are only as calculated, and are too unsure to count as results. A small error in the forces would change the coefficients e by more than a quarter, mostly through the vibration at 36 cm⁻¹. That vibration's kinetic energy is 52% Cl and 37% O.", "Piezoelectric stress coefficients, with x along a and y in the plane of a and b: e₁₄ = −0.08, e₁₆ = −0.05, e₂₁ = −0.15, e₂₂ = −0.06, e₂₃ = −0.06, e₂₅ = −0.05, e₃₄ = 0.02 and e₃₆ = −0.02 C/m². Strain coefficients, for a free crystal, as calculated but too unsure to count: d₁₄ = −9.9, d₁₆ = −11.0, d₂₁ = −2.6, d₂₂ = −1.5, d₂₃ = 0.5, d₂₅ = −2.8, d₃₄ = 1.0 and d₃₆ = −3.6 pC/N.", "Elastic constants, with the atoms free and no field: C₁₁ = 51.6, C₁₂ = 14.5, C₁₃ = 25.5, C₂₂ = 23.7, C₂₃ = 17.4, C₃₃ = 55.6, C₄₄ = 10.3, C₅₅ = 14.2, C₆₆ = 6.3, C₁₅ = 2.2, C₂₅ = 0.0, C₃₅ = −0.7 and C₄₆ = −2.0 GPa.", "The longitudinal e is largest in size along (x, y, z) = (0.66, 0.66, 0.35), at −0.14 C/m². Of that, +0.01 comes from the electrons with the atoms held, and −0.15 from the atoms' shifts.", "The coupling k² of a plate's longitudinal thickness vibration is too unsure to count as a result, since a strain or a vibration is so soft that a small error in its stiffness would change it by more than a quarter. A shear thickness vibration's k² is too unsure to count as a result, since a small error in the forces would change it by more than a quarter.", "In a film that its substrate holds in the plane, the transverse coefficient e₃₁,f, which is the charge on its faces for a stretch in the plane, is up to 0.13 C/m² in size, with the film's normal along (x, y, z) = (−0.16, 0.91, 0.38). With that normal, e₃₁,f is −0.13 C/m² for a stretch along (x, y, z) = (0.91, −0.02, 0.42), against −0.04 for one across that. Of the −0.13, +0.07 comes from the electrons with the atoms held, and −0.20 from the atoms' shifts, to which the vibration at 140 cm⁻¹ (54% O and 24% C, by kinetic energy) gives −0.10. The harvesting figure e₃₁,f²/ε is up to 0.33 GPa, with the normal along (x, y, z) = (−0.17, 0.90, 0.41), where the film's relative permittivity is 5.8.", "The strain coefficients d are too unsure to count one by one, since together they would change by more than a quarter with C₁₁, C₂₂, … C₆₆ each 1 GPa stiffer and the vibrations stiffer by their likely error. Most of that change comes from the vibrations, the lowest of which is at 35 cm⁻¹. So stiffened, the largest longitudinal d would be 3.5 pC/N, a plate's largest voltage coefficient g would be 73.7 mV m/N and the largest shear coefficient would be 6.8 pC/N. The hydrostatic coefficient is too unsure to count as a result, since a small error in the forces would change it by more than a quarter. For a field along the polar axis, in whichever sense gives the larger result, the least of the three principal strain coefficients is −1.0 pC/N.", "Those oversensitive figures came out as follows: the longitudinal k² 1.2%, the shear k² 2.3%, the largest longitudinal d 6.9 pC/N, a plate's largest g 139.6 mV m/N, the largest shear coefficient 14.1 pC/N and the hydrostatic coefficient 3.6 pC/N.", "The lowest vibration at Γ, at 35 cm⁻¹, is too near zero to tell whether the crystal would distort.", "The remaining notes are on the crystal's structure and ground state.", "Its volume ends 5% smaller than in the measured structure from which it began. The calculation leaves out thermal and zero-point expansion."]}, "run_times": {"this_property": ["Our DFT code, r²SCAN+rVV10 finite-difference Γ-point phonons with their ground state (60 atoms, 16 k-points): 2.0 h on 16 vCPUs (AMD EPYC).", "Our DFT code, r²SCAN DFPT permittivity and Born charges with their ground state (60 atoms, 16 k-points): 6.1 min on 16 vCPUs (Intel Xeon).", "Our DFT code, r²SCAN+rVV10 single point with Berry-phase polarisation, 9 runs (60 atoms, 36 k-points): 17 to 47 s each on 16 vCPUs (Intel Xeon), summing to 4.9 min.", "Together these used 35 vCPU-hours."]}}